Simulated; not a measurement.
{"formula": "SrSc2F8", "space_group": "C2/m", "property": "dielectric response", "method": {"name": "r²SCAN perturbation theory, at 0 K", "program": "dft", "known_error": "In our tests against measurements, in r²SCAN, electronic permittivities under 5, in transition metals' compounds, were typically 10% off (4 crystals), and static ones under 20 were 4% off (85, mostly measured at room temperature)."}, "notes": ["The indices and the reflectance, at normal incidence, hold well below the gap and above the vibrations, and the polarisability is by Clausius and Mossotti's relation. A single permittivity is a mean over directions, and the single index and the reflectance follow from the mean electronic permittivity. The principal indices are listed lowest first, and the birefringence is their spread.", "Tensors have x along a and y in the plane of a and b, and a Born tensor is that of the atom at its site's listed position, with a row for each direction of the field. An element's sites are numbered in the structure's order.", "The listed frequencies are harmonic, at Γ and transverse, with each degenerate set given once. Stability away from Γ wasn't calculated.", "The remaining notes are on the crystal's structure and ground state.", "The gap of a halide in r²SCAN is typically 25 to 35% too narrow, by our tests."], "values": {"static_permittivity": 12.4, "electronic_permittivity": 2.63, "ionic_permittivity": 9.75, "refractive_index": 1.62, "principal_refractive_indices": [1.599, 1.63, 1.639], "birefringence": 0.04, "reflectance_below_the_gap": 0.056, "electronic_polarisability_Å3_per_formula_unit": 10.7, "static_permittivity_tensor": [[13.3, 0, 0.6], [0, 10.9, 0], [0.6, 0, 13.0]], "electronic_permittivity_tensor": [[2.65, 0, -0.03], [0, 2.68, 0], [-0.03, 0, 2.57]], "born_charges_e": [{"site": "Sr", "mean": 2.58, "tensor": [[2.52, 0, 0.03], [0, 2.69, 0], [0.11, 0, 2.52]]}, {"site": "Sc", "mean": 3.73, "tensor": [[3.82, 0, -0.12], [0, 3.8, 0], [-0.16, 0, 3.58]]}, {"site": "F1", "mean": -1.28, "tensor": [[-0.78, 0, 0.19], [0, -1.05, 0], [0.24, 0, -2.0]]}, {"site": "F2", "mean": -1.23, "tensor": [[-0.99, 0, -0.24], [0, -1.69, 0], [-0.24, 0, -1.0]]}, {"site": "F3", "mean": -1.26, "tensor": [[-1.66, 0.1, 0.07], [0.15, -1.2, 0.04], [0.05, 0.06, -0.92]]}], "infrared_active_frequencies_cm-1": [92, 137, 166, 182, 213, 217, 266, 296, 299, 315, 322, 369, 371, 415, 494], "permittivity_that_each_adds": [1.71, 1.61, 1.17, 0.24, 0.09, 0.63, 0.39, 0.06, 1.22, 1.39, 0.76, 0.19, 0.01, 0.25, 0.03], "other_optical_frequencies_cm-1": [104, 173, 206, 223, 251, 261, 321, 349, 356, 357, 369, 409, 415, 450, 474], "highest_polar_longitudinal_frequency_cm-1": 574}, "structure": {"cell": {"a": 6.547, "b": 9.784, "c": 4.026, "beta": 100.07}, "sites": [["Sr", "2a", 0, 0, 0], ["Sc", "4h", 0, 0.3237, 0.5], ["F", "4g", 0, 0.2593, 0], ["F", "4i", 0.3928, 0, 0.2216], ["F", "8j", 0.1894, 0.1388, 0.5674]], "relaxed_in": "r²SCAN", "starting_structure": "a calculated one from the Alexandria database"}, "ground_state": {"method": "r²SCAN", "program": "dft", "energy_above_hull_meV_per_atom": 13, "magnetic_order": "none"}, "notes_on_the_results": {"notes": ["Of the 9.75 that the ions add to the mean permittivity, 1.71 comes from the vibration at 92 cm⁻¹ (kinetic energy 73% Sr and 19% F), 1.61 from that at 137 cm⁻¹ (61% Sr and 36% F) and 1.39 from that at 315 cm⁻¹ (56% Sc and 43% F). The polar vibrations' mean frequency, weighted by what each adds and taken over inverse squares, is 156 cm⁻¹.", "The lowest optical vibration's kinetic energy is 73% Sr and 19% F, and the highest one's 97% F.", "The structure's symmetry forbids piezoelectricity."]}, "run_times": {"this_property": ["r²SCAN DFPT Γ-point phonons, permittivity and Born charges with their ground state (11 atoms, 80 k-points, further k-points of its own for the field's response): 18 s on 16 vCPUs (AMD EPYC)."]}}